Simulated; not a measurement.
{"series": "Wet etching by water, with 4 further water molecules: M(OH)₃–OM(OH)₃", "what_changes": "the element M", "about": "These values are gathered from the members' own records, and the series may have further members that aren't given here. A pair of members is compared in the methods that have both. The methods disagree on it if two put it in opposite orders, each by more than any stated margin, and it's otherwise too close to tell if one is within that margin. Signs are counted likewise. A percentage is null where the mean size is within the margin. Agreement between methods doesn't show that they're right.", "quantities": [{"quantity": "the free-energy barrier at 25 °C, in kJ/mol, as the largest rise from the separate reactants, their complex or an intermediate", "methods_and_checks": ["Each cluster is a free molecule, whose name gives the bond that breaks after a dash, or as atoms 1 and 2 of its SMILES, and one step's rate isn't a film's etch rate. The functionals' values are def2-TZVPD single points by PySCF 2.15.1, in SMD water unless another continuum is named, on B3LYP-D4's structures, which a learned potential proposed, and with B3LYP-D4's vibrations. Any CCSD(T) is Psi4 1.11's DLPNO, with MP2's correction to the basis limit and ωB97M-V's solvation. The separate reactants are the cluster alone, and the etchant with its waters, each at 1 mol/L but for water, which is pure. Every method's barrier is along the path whose top is the lowest found by ωB97M-V, though it may start from a minimum beside that path, and every method's highest free energy is on that same path, which needn't be the lowest by the other methods. These calculations missed their check against measurements. ωB97M-V's barriers are 13 kJ/mol (17%) off on average for molecules in water, and order 49 of 53 clearly different pairs rightly, but its differences are about as far off as the measured ones are large. Against films' etch rates it's 27 kJ/mol (30%) off for Si, Ge and their compounds, and 44 (54%) too low for metals' oxides. It orders only 24 of 35 clear pairs of films rightly, and wrongly makes nitride faster than silica in dilute HF, and Ge slower than Si in H₂O₂.", {"for": ["Sn(OH)₃–OSn(OH)₃", "Ti(OH)₃–OTi(OH)₃", "Zr(OH)₃–OZr(OH)₃", "Hf(OH)₃–OHf(OH)₃"], "about": "A metal starts with at most four neighbours here, fewer than it has in many solids, and so may react far more easily than its film. Its levels include its uptake of water, which is taken to be fast, so they aren't like for like with a nonmetal's. It can take up only the case's own few waters, which it shares with any second metal, so it may still have too few."}], "members": [{"member": "Si(OH)₃–OSi(OH)₃", "note": "Associative.", "ωB97M-V": 78.0, "PBE0-D3(BJ)": 78.9, "r²SCAN-D4": 72.4, "LC-ωPBE-D3(BJ)": 78.5, "ωB97M-V in C-PCM": 89.0}, {"member": "Ge(OH)₃–OGe(OH)₃", "note": "Associative.", "ωB97M-V": 51.6, "PBE0-D3(BJ)": 48.3, "r²SCAN-D4": 33.4, "LC-ωPBE-D3(BJ)": 57.9, "ωB97M-V in C-PCM": 59.3}, {"member": "Sn(OH)₃–OSn(OH)₃", "note": "Hydrolysis.", "ωB97M-V": 44.2, "PBE0-D3(BJ)": 39.4, "r²SCAN-D4": 38.5, "LC-ωPBE-D3(BJ)": 43.3, "ωB97M-V in C-PCM": 48.6}, {"member": "Ti(OH)₃–OTi(OH)₃", "note": "Hydrolysis.", "ωB97M-V": 40.6, "PBE0-D3(BJ)": 56.7, "r²SCAN-D4": 47.5, "LC-ωPBE-D3(BJ)": 38.2, "ωB97M-V in C-PCM": 50.8}, {"member": "Zr(OH)₃–OZr(OH)₃", "note": "Hydrolysis.", "ωB97M-V": 51.0, "PBE0-D3(BJ)": 44.9, "r²SCAN-D4": 45.4, "LC-ωPBE-D3(BJ)": 50.3, "ωB97M-V in C-PCM": 59.0}, {"member": "Hf(OH)₃–OHf(OH)₃", "note": "Hydrolysis.", "ωB97M-V": 56.8, "PBE0-D3(BJ)": 59.9, "r²SCAN-D4": 54.1, "LC-ωPBE-D3(BJ)": 59.5, "ωB97M-V in C-PCM": 58.8}], "agreement": {"margin": 4.0, "all methods": {"on_each_member's_sign": {"agree": 6, "disagree": 0}, "on_each_pair's_order": {"agree": 7, "disagree": 5, "too_close_to_tell": 3}}, "PBE0-D3(BJ) against ωB97M-V": {"on_each_member's_sign": {"agree": 6, "disagree": 0}, "on_each_pair's_order": {"agree": 10, "disagree": 2, "too_close_to_tell": 3}, "mean_difference": 0.983, "mean_absolute_difference_as_percent_of_the_mean_size": 10.6, "mean_absolute_difference_in_changes_between_members_as_percent_of_their_mean_size": 61.6}, "r²SCAN-D4 against ωB97M-V": {"on_each_member's_sign": {"agree": 6, "disagree": 0}, "on_each_pair's_order": {"agree": 10, "disagree": 2, "too_close_to_tell": 3}, "mean_difference": -5.15, "mean_absolute_difference_as_percent_of_the_mean_size": 13.9, "mean_absolute_difference_in_changes_between_members_as_percent_of_their_mean_size": 59.7}, "LC-ωPBE-D3(BJ) against ωB97M-V": {"on_each_member's_sign": {"agree": 6, "disagree": 0}, "on_each_pair's_order": {"agree": 12, "disagree": 0, "too_close_to_tell": 3}, "mean_difference": 0.917, "mean_absolute_difference_as_percent_of_the_mean_size": 4.2, "mean_absolute_difference_in_changes_between_members_as_percent_of_their_mean_size": 24.6}, "ωB97M-V in C-PCM against ωB97M-V": {"on_each_member's_sign": {"agree": 6, "disagree": 0}, "on_each_pair's_order": {"agree": 11, "disagree": 0, "too_close_to_tell": 4}, "mean_difference": 7.22, "mean_absolute_difference_as_percent_of_the_mean_size": 13.4, "mean_absolute_difference_in_changes_between_members_as_percent_of_their_mean_size": 27.8}}}, {"quantity": "the path's highest free energy above the separate reactants at 25 °C, in kJ/mol", "methods_and_checks": ["Each cluster is a free molecule, whose name gives the bond that breaks after a dash, or as atoms 1 and 2 of its SMILES, and one step's rate isn't a film's etch rate. The functionals' values are def2-TZVPD single points by PySCF 2.15.1, in SMD water unless another continuum is named, on B3LYP-D4's structures, which a learned potential proposed, and with B3LYP-D4's vibrations. Any CCSD(T) is Psi4 1.11's DLPNO, with MP2's correction to the basis limit and ωB97M-V's solvation. The separate reactants are the cluster alone, and the etchant with its waters, each at 1 mol/L but for water, which is pure. Every method's barrier is along the path whose top is the lowest found by ωB97M-V, though it may start from a minimum beside that path, and every method's highest free energy is on that same path, which needn't be the lowest by the other methods. These calculations missed their check against measurements. ωB97M-V's barriers are 13 kJ/mol (17%) off on average for molecules in water, and order 49 of 53 clearly different pairs rightly, but its differences are about as far off as the measured ones are large. Against films' etch rates it's 27 kJ/mol (30%) off for Si, Ge and their compounds, and 44 (54%) too low for metals' oxides. It orders only 24 of 35 clear pairs of films rightly, and wrongly makes nitride faster than silica in dilute HF, and Ge slower than Si in H₂O₂.", {"for": ["Sn(OH)₃–OSn(OH)₃", "Ti(OH)₃–OTi(OH)₃", "Zr(OH)₃–OZr(OH)₃", "Hf(OH)₃–OHf(OH)₃"], "about": "A metal starts with at most four neighbours here, fewer than it has in many solids, and so may react far more easily than its film. Its levels include its uptake of water, which is taken to be fast, so they aren't like for like with a nonmetal's. It can take up only the case's own few waters, which it shares with any second metal, so it may still have too few."}], "members": [{"member": "Si(OH)₃–OSi(OH)₃", "ωB97M-V": 78.0, "PBE0-D3(BJ)": 73.4, "r²SCAN-D4": 63.9, "LC-ωPBE-D3(BJ)": 78.5, "ωB97M-V in C-PCM": 89.0}, {"member": "Ge(OH)₃–OGe(OH)₃", "ωB97M-V": 51.6, "PBE0-D3(BJ)": 48.3, "r²SCAN-D4": 32.0, "LC-ωPBE-D3(BJ)": 57.9, "ωB97M-V in C-PCM": 59.3}, {"member": "Sn(OH)₃–OSn(OH)₃", "ωB97M-V": -60.6, "PBE0-D3(BJ)": -47.4, "r²SCAN-D4": -82.4, "LC-ωPBE-D3(BJ)": -58.3, "ωB97M-V in C-PCM": -61.5}, {"member": "Ti(OH)₃–OTi(OH)₃", "ωB97M-V": 36.5, "PBE0-D3(BJ)": 56.7, "r²SCAN-D4": 37.0, "LC-ωPBE-D3(BJ)": 38.2, "ωB97M-V in C-PCM": 40.0}, {"member": "Zr(OH)₃–OZr(OH)₃", "ωB97M-V": -41.2, "PBE0-D3(BJ)": -17.9, "r²SCAN-D4": -42.0, "LC-ωPBE-D3(BJ)": -37.7, "ωB97M-V in C-PCM": -77.4}, {"member": "Hf(OH)₃–OHf(OH)₃", "ωB97M-V": -63.4, "PBE0-D3(BJ)": -30.2, "r²SCAN-D4": -59.7, "LC-ωPBE-D3(BJ)": -56.9, "ωB97M-V in C-PCM": -105.5}], "agreement": {"margin": 4.0, "all methods": {"on_each_member's_sign": {"agree": 6, "disagree": 0}, "on_each_pair's_order": {"agree": 12, "disagree": 3}}, "PBE0-D3(BJ) against ωB97M-V": {"on_each_member's_sign": {"agree": 6, "disagree": 0}, "on_each_pair's_order": {"agree": 13, "disagree": 1, "too_close_to_tell": 1}, "mean_difference": 13.7, "mean_absolute_difference_as_percent_of_the_mean_size": 29.5, "mean_absolute_difference_in_changes_between_members_as_percent_of_their_mean_size": 24.6}, "r²SCAN-D4 against ωB97M-V": {"on_each_member's_sign": {"agree": 6, "disagree": 0}, "on_each_pair's_order": {"agree": 13, "disagree": 1, "too_close_to_tell": 1}, "mean_difference": -8.68, "mean_absolute_difference_as_percent_of_the_mean_size": 18.3, "mean_absolute_difference_in_changes_between_members_as_percent_of_their_mean_size": 17.9}, "LC-ωPBE-D3(BJ) against ωB97M-V": {"on_each_member's_sign": {"agree": 6, "disagree": 0}, "on_each_pair's_order": {"agree": 14, "disagree": 0, "too_close_to_tell": 1}, "mean_difference": 3.47, "mean_absolute_difference_as_percent_of_the_mean_size": 6.3, "mean_absolute_difference_in_changes_between_members_as_percent_of_their_mean_size": 4.0}, "ωB97M-V in C-PCM against ωB97M-V": {"on_each_member's_sign": {"agree": 6, "disagree": 0}, "on_each_pair's_order": {"agree": 13, "disagree": 1, "too_close_to_tell": 1}, "mean_difference": -9.5, "mean_absolute_difference_as_percent_of_the_mean_size": 30.6, "mean_absolute_difference_in_changes_between_members_as_percent_of_their_mean_size": 35.8}}}, {"quantity": "the free energy of the whole reaction with the neutral reagent, between separate molecules with no explicit water at 25 °C, in kJ/mol", "methods_and_checks": ["Each cluster is a free molecule, whose name gives the bond that breaks after a dash, or as atoms 1 and 2 of its SMILES, and one step's rate isn't a film's etch rate. The functionals' values are def2-TZVPD single points by PySCF 2.15.1, in SMD water unless another continuum is named, on B3LYP-D4's structures, which a learned potential proposed, and with B3LYP-D4's vibrations. Any CCSD(T) is Psi4 1.11's DLPNO, with MP2's correction to the basis limit and ωB97M-V's solvation. The separate reactants are the cluster alone, and the etchant with its waters, each at 1 mol/L but for water, which is pure.", "Against eight measured equilibria, ωB97M-V's net reactions are 28 kJ/mol (109%) too favourable for the four in which HF replaces a borate's OH, and 6 (47%) off on average for the rest."], "members": [{"member": "Si(OH)₃–OSi(OH)₃", "ωB97M-V": 0.0, "PBE0-D3(BJ)": 0.2, "r²SCAN-D4": -0.7, "LC-ωPBE-D3(BJ)": 1.8, "CCSD(T)": 1.7, "ωB97M-V in C-PCM": 1.0}, {"member": "Ge(OH)₃–OGe(OH)₃", "ωB97M-V": -7.4, "PBE0-D3(BJ)": -7.2, "r²SCAN-D4": -7.9, "LC-ωPBE-D3(BJ)": -6.9, "CCSD(T)": -6.5, "ωB97M-V in C-PCM": -3.5}, {"member": "Sn(OH)₃–OSn(OH)₃", "ωB97M-V": -12.3, "PBE0-D3(BJ)": -11.3, "r²SCAN-D4": -11.2, "LC-ωPBE-D3(BJ)": -11.4, "CCSD(T)": -8.0, "ωB97M-V in C-PCM": -9.2}, {"member": "Ti(OH)₃–OTi(OH)₃", "ωB97M-V": 10.6, "PBE0-D3(BJ)": 14.3, "r²SCAN-D4": 14.1, "LC-ωPBE-D3(BJ)": 12.0, "CCSD(T)": 25.3, "ωB97M-V in C-PCM": 9.7}, {"member": "Zr(OH)₃–OZr(OH)₃", "ωB97M-V": 3.5, "PBE0-D3(BJ)": 7.0, "r²SCAN-D4": 6.9, "LC-ωPBE-D3(BJ)": 4.0, "CCSD(T)": 14.0, "ωB97M-V in C-PCM": -0.5}, {"member": "Hf(OH)₃–OHf(OH)₃", "ωB97M-V": 4.7, "PBE0-D3(BJ)": 6.4, "r²SCAN-D4": 6.4, "LC-ωPBE-D3(BJ)": 4.1, "CCSD(T)": 12.6, "ωB97M-V in C-PCM": 1.8}], "agreement": {"margin": 4.0, "all methods": {"on_each_member's_sign": {"agree": 2, "disagree": 0, "too_close_to_tell": 4}, "on_each_pair's_order": {"agree": 10, "disagree": 0, "too_close_to_tell": 5}}, "PBE0-D3(BJ) against ωB97M-V": {"on_each_member's_sign": {"agree": 4, "disagree": 0, "too_close_to_tell": 2}, "on_each_pair's_order": {"agree": 13, "disagree": 0, "too_close_to_tell": 2}, "mean_difference": 1.72, "mean_absolute_difference_as_percent_of_the_mean_size": 26.8, "mean_absolute_difference_in_changes_between_members_as_percent_of_their_mean_size": 18.2}, "r²SCAN-D4 against ωB97M-V": {"on_each_member's_sign": {"agree": 4, "disagree": 0, "too_close_to_tell": 2}, "on_each_pair's_order": {"agree": 12, "disagree": 0, "too_close_to_tell": 3}, "mean_difference": 1.42, "mean_absolute_difference_as_percent_of_the_mean_size": 28.3, "mean_absolute_difference_in_changes_between_members_as_percent_of_their_mean_size": 21.6}, "LC-ωPBE-D3(BJ) against ωB97M-V": {"on_each_member's_sign": {"agree": 4, "disagree": 0, "too_close_to_tell": 2}, "on_each_pair's_order": {"agree": 12, "disagree": 0, "too_close_to_tell": 3}, "mean_difference": 0.75, "mean_absolute_difference_as_percent_of_the_mean_size": 14.8, "mean_absolute_difference_in_changes_between_members_as_percent_of_their_mean_size": 9.8}, "CCSD(T) against ωB97M-V": {"on_each_member's_sign": {"agree": 4, "disagree": 0, "too_close_to_tell": 2}, "on_each_pair's_order": {"agree": 12, "disagree": 0, "too_close_to_tell": 3}, "mean_difference": 6.67, "mean_absolute_difference_as_percent_of_the_mean_size": 103.9, "mean_absolute_difference_in_changes_between_members_as_percent_of_their_mean_size": 64.2}, "ωB97M-V in C-PCM against ωB97M-V": {"on_each_member's_sign": {"agree": 2, "disagree": 0, "too_close_to_tell": 4}, "on_each_pair's_order": {"agree": 11, "disagree": 0, "too_close_to_tell": 4}, "mean_difference": 0.0333, "mean_absolute_difference_as_percent_of_the_mean_size": 41.0, "mean_absolute_difference_in_changes_between_members_as_percent_of_their_mean_size": 38.5}}}]}